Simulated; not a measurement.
{"formula": "HoHS", "space_group": "P-6m2", "property": "Bader charges", "method": {"name": "r²SCAN, with Bader's analysis of the density", "program": "our DFT code", "known_error": "In our tests on ten compounds of lanthanides with 4f in the core, our DFT code's charge on the lanthanide was 0.03 to 0.08 e higher than VASP's, and no other element's differed by more."}, "notes": ["A Bader charge is not an oxidation state: in a salt it's usually smaller, and in an alloy it also counts how the atoms share the space.", "Our own script averages the atoms' charges, and gives any maximum of the density on a bond between two like atoms of a non-metal or metalloid to those atoms.", "The remaining notes are on the crystal's structure and ground state.", "Ho is calculated as trivalent, with its 4f electrons held in the core, so their moment and levels are left out. Its PAW file is pslibrary's, regenerated with an added f projector that was set by agreement with VASP.", "The gap in r²SCAN is usually too narrow, but the 4f levels that are left out, above all Pr's and Tb's, can really lie inside a wide gap, and make the real one narrower still."], "structure": {"cell": {"a": 3.71, "c": 3.718}, "sites": [["Ho", "1a", 0, 0, 0], ["H", "1c", "1/3", "2/3", 0], ["S", "1f", "2/3", "1/3", 0.5]], "relaxed_in": "r²SCAN", "starting_structure": "a calculated one, made by putting other elements into a structure from the Materials Project or the Crystallography Open Database and relaxing it with the learned potential PET-OMat"}, "values": {"mean_charges_e": {"Ho": 1.89, "H": -0.6, "S": -1.29}, "mean_basin_volumes_Å3": {"Ho": 14.1, "H": 6.8, "S": 23.5}}, "ground_state": {"method": "r²SCAN", "program": "our DFT code", "energy_above_hull_meV_per_atom": 0, "magnetic_order_without_4f_moments": "none"}, "run_times": {"this_property": ["Our DFT code, r²SCAN single point with Bader charges (3 atoms, 10×10×10 k-mesh): 6 s on 4 vCPUs (Intel Xeon)."]}}